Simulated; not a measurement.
{"formula": "Mn2PdAu", "space_group": "Pmmm", "property": "altermagnetism and spin splitting", "method": {"name": "r²SCAN", "program": "dft", "known_error": "Its classing of a given order agreed with a second analysis for all 137 antiferromagnets in our tests, so it is as sure as the calculated order and structure."}, "notes": ["These values belong to the calculated collinear order, which may well not be the real one, and another order would have others.", "In the calculated order, spins are opposed in all of the Mn–Mn pairs at 2.92 Å and in none at 3.07 Å. The real crystal's pattern can be another.", "The values leave out spin–orbit coupling.", "The remaining notes are on the crystal's structure and ground state.", "r²SCAN can give a metal moments that are too large, or that the real one lacks, and can choose the wrong order.", "r²SCAN's large moments on Mn made several metals' volumes over 5% too large in our tests."], "structure": {"cell": {"a": 2.92, "b": 3.339, "c": 6.438}, "sites": [["Mn", "2q", 0, 0, 0.2385], ["Pd", "1f", 0.5, 0.5, 0], ["Au", "1h", 0.5, 0.5, 0.5]], "relaxed_in": "r²SCAN", "starting_structure": "a calculated one from the Alexandria database"}, "values": {"is_altermagnet": false, "largest_spin_moment_within_a_sphere_μB": 4.14}, "ground_state": {"method": "r²SCAN", "program": "dft", "energy_above_hull_meV_per_atom": 29, "magnetic_order": "antiferromagnetic"}, "notes_on_the_results": {"notes": ["It isn't an altermagnet, since a translation takes one spin's atoms to the other's, which makes the two spins' bands the same at every k-point. None of the orders that were searched is one.", "The remaining notes are on the crystal's structure and ground state.", "The crystal's relaxation began in space group P4/mmm with 4 atoms in the primitive cell, and didn't keep that symmetry."]}}